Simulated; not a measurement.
{"formula": "SrCd3Ti4O12", "space_group": "Im-3", "property": "band gap", "method": {"name": "HSE06, without phonons or spin–orbit coupling, but for the values that name the coupling", "program": "dft", "known_error": "In our tests on 25 oxides of early transition metals to which it gave 2 to 4 eV, HSE06 missed the measured gap, mostly an edge of absorption, by 0.4 eV on average, and was usually too wide."}, "structure": {"cell": {"a": 7.657}, "sites": [["Sr", "2a", 0, 0, 0], ["Cd", "6b", 0, 0.5, 0.5], ["Ti", "8c", 0.25, 0.25, 0.25], ["O", "24g", 0, 0.2042, 0.2874]], "relaxed_in": "r²SCAN", "starting_structure": "a calculated one from the Open Quantum Materials Database"}, "values": {"band_gap_eV": 3.6, "gap_type": "direct", "valence_top_at": "H", "conduction_bottom_at": "H", "least_direct_gap_eV": 3.6, "band_gap_with_spin_orbit_eV": 3.59}, "ground_state": {"method": "r²SCAN", "program": "dft", "energy_above_hull_meV_per_atom": 15, "band_gap_eV": 2.52, "magnetic_order": "none"}, "notes_on_the_results": {"notes": ["The gap with spin–orbit coupling is HSE06's, less the 0.01 eV that the coupling takes from the gap in r²SCAN on this structure."]}, "run_times": {"this_property": ["HSE06 single point (20 atoms, 4×4×4 k-mesh): 23 s on 16 vCPUs (Intel Xeon).", "r²SCAN+SOC single point with band energies (20 atoms, 4×4×4 k-mesh, with a search for the band edges over many further k-points): 7 s on 16 vCPUs (AMD EPYC).", "Together these used 8.0 vCPU-minutes.", "Of these, the runs added for a study of the band edges with spin–orbit coupling (methods run: r²SCAN+SOC) used 1.9 vCPU-minutes.", "A calculation may also rest on runs that weren't added for it."]}}